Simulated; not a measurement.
{"formula": "V3Rh5Pd", "space_group": "P6_3/mcm", "property": "relaxed structure and formation energy", "method": {"name": "r²SCAN", "program": "dft", "known_error": "On magnetic metals in our tests, it missed measured formation enthalpies by 0.08 eV per atom and volumes by 2% on average. Its competing phases and elements may have used any of our builds. Put on one zero, their energies agreed within 0.13 meV per atom in nine of ten, but about one magnetic run in fifty ended in another state."}, "notes": ["A learned potential took the relaxation's first steps, and DFT finished it. No distortion of lower symmetry was looked for, except any that an order of spins or orbitals brings, so the crystal may be unstable against one.", "The hull is built from a list of measured and predicted phases of these elements, in the same method. Most of those were relaxed by a learned potential and then loosely by DFT, which in a few left the potential's cell as it was.", "In our tests the cohesive energies of 22 transition metals missed by 0.4 eV per atom on average, and a compound carries its elements' errors in proportion.", "The states at the Fermi level are averaged over about 0.1 eV.", "A label such as Rh1 counts that element's sites, in the structure's order.", "The formation energy is relative to bcc V, fcc Rh and fcc Pd (ferromagnetic in r²SCAN, unlike the real metal; the moments lower that metal by about 10 meV per Pd atom).", "Our list of phases has no other structure of this formula, so none was compared.", "r²SCAN can give a metal moments that are too large, or that the real one lacks, and can choose the wrong order."], "values": {"formation_energy_eV_per_atom": -0.35, "energy_above_hull_meV_per_atom": 61, "cohesive_energy_eV_per_atom": 5.39, "band_gap_eV": 0.0, "states_at_fermi_level_per_eV_per_atom": 0.84, "unenhanced_sommerfeld_coefficient_mJ_per_K2_per_mol_of_atoms": 1.99, "density_g_per_cm3": 10.37, "volume_Å3_per_atom": 13.77, "magnetic_order": "ferromagnetic", "kind_of_order_is_decided_in_this_method": true, "net_moment_μB_per_formula_unit": 1.96, "dimensions_of_bonding": 3, "is_polar": false, "nearest_neighbours_Å": {"V–Rh": 2.4, "Pd–Pd": 2.66, "Rh–Rh": 2.66}, "neighbours": {"V": "9 Rh at 2.40 to 2.77 Å and 2 Pd at 2.82 Å", "Rh1": "8 Rh (2 at 2.66 and 6 at 2.78 Å) and 6 V at 2.77 Å", "Rh2": "5 V (1 at 2.40, 2 at 2.46 and 2 at 2.66 Å), 4 Rh at 2.78 Å and 2 Pd at 2.79 Å", "Pd": "2 Pd at 2.66 Å, 6 Rh at 2.79 Å and 6 V at 2.82 Å"}, "shortest_distances_of_other_pairs_Å": {"V–V": 3.57}, "lowest_mixture_of_other_formulas": [{"formula": "VRh3", "space_group": "P6_3/mmc", "share_of_atoms": 0.556, "formation_energy_eV_per_atom": -0.424, "structure_is_from": "the Materials Project"}, {"formula": "VRh", "space_group": "Cmmm", "share_of_atoms": 0.278, "formation_energy_eV_per_atom": -0.442, "structure_is_from": "the Materials Project"}, {"formula": "VPd2", "space_group": "Immm", "share_of_atoms": 0.167, "formation_energy_eV_per_atom": -0.314, "structure_is_from": "the Materials Project"}], "energy_above_that_mixture_meV_per_atom": 61}, "structure": {"cell": {"a": 7.33, "c": 5.327}, "sites": [["V", "6g", 0.3383, 0, 0.25], ["Rh", "4d", "1/3", "2/3", 0], ["Rh", "6g", 0.666, 0, 0.25], ["Pd", "2b", 0, 0, 0]], "relaxed_in": "r²SCAN", "before_relaxation": {"source": "a calculated one from the Alexandria database", "space_group": "P6_3/mcm", "cell": {"a": 7.385, "c": 5.377}, "sites": [["V", "6g", 0.3378, 0, 0.25], ["Rh", "4d", "1/3", "2/3", 0], ["Rh", "6g", 0.6661, 0, 0.25], ["Pd", "2b", 0, 0, 0]]}}, "notes_on_the_results": {"notes": ["The VRh₃ in the mixture lies 9 meV per atom below a measured form, which is in space group Pm-3m (COD 1523066)."]}, "run_times": {"relaxation_and_ground_state": ["The learned potential PET-OMat, first guess at the structure, which DFT may not use (18 atoms): 9 s on 4 vCPUs (AMD EPYC).", "r²SCAN single point, 2 runs (18 atoms): 16 s (45 k-points, spin-polarised) and 19 s (216 k-points, light settings) on 4 vCPUs (Intel Xeon).", "r²SCAN single point, 18 runs (spin-polarised): from 12 s (18 atoms, 216 k-points, light settings) to 2.9 min (18 atoms, 480 k-points) on 16 vCPUs (Intel Xeon), summing to 17 min.", "r²SCAN relaxation, 3 runs (spin-polarised): from 22 s (18 atoms, 175 k-points, 5 steps) to 3.0 min (36 atoms, 240 k-points, 4 steps) on 16 vCPUs (Intel Xeon), summing to 4.4 min.", "r²SCAN single point (36 atoms, 108 k-points, spin-polarised, light settings): 8.1 min on 16 vCPUs (Intel Xeon).", "r²SCAN single point with band energies (18 atoms, 480 k-points, bands at 104 k-points, spin-polarised): 56 s on 16 vCPUs (Intel Xeon).", "Together these used 8.2 vCPU-hours."]}}